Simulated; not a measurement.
{"reaction": "[NbO(OH)₄(H₂O)]⁻ + H₂O₂ ⇌ [NbO(O₂)(OH)₂(H₂O)₂]⁻ + H₂O", "what": "Exchange of hydroxide, oxide or water for H₂O₂, to give Nb(V) with 1 × peroxide, at a net charge of −1", "ligand": {"name": "peroxide", "as_a_neutral_molecule": "H₂O₂", "SMILES_without_its_movable_protons,_and_with_its_donors_numbered": "[O-:1][O-:2]"}, "about": "An equilibrium in water at 25 °C and infinite dilution, of the sort that decides what wet etches, cleans and polishes dissolve and keep in solution. A complex here has one central atom, and is given in its lowest form found, with whatever number of bound waters that has. Ions and ligands are crossed to fill series, so many of these species would really precipitate, polymerise or react further, or form too slowly to be seen, and none of that is considered.", "series": ["Exchange of hydroxide, oxide or water for H₂O₂, to give M(V) with 1 × peroxide, at a net charge of −1", "Exchange of hydroxide, oxide or water for L, with a charge of 0, to give Nb(V) with 1 × L, at a net charge of −1", "Exchange of hydroxide, oxide or water for H₂O₂, to give Nb(V) with n × peroxide, at a net charge of −1", "Exchange of hydroxide, oxide or water for H₂O₂, to give Nb(V) with 1 × peroxide, at a net charge of q"], "method": {"solvent": "There are two models of the water, both inside a continuum. The fuller one gives each solute 12 explicit outer waters, beyond any that are bound to its centre. The other has no outer waters. The continuum has no hydrogen bonds, and hydrates small or highly charged ions too weakly, so without outer waters a reaction that neutralises charge is often too favourable by many powers of ten.", "structures": "The learned potential OrbMol-v2, with a cheap continuum and corrections from DFT, searched the number of bound waters, the donors, the protons' places, the shape and the conformation. The lowest forms were then relaxed in B3LYP-D4 by PySCF, in C-PCM water with SMD's radii, with def2-SVP on H to F, def2-TZVP on heavier atoms (less the main groups' f functions), and diffuse functions on N, chalcogens and halogens. They were ranked by their free energy in ωB97M-V, the main method, less 8 kJ/mol for each bound water, which is our estimate of its gain from outer waters. The lowest was given outer waters, as were any close second and any likely form with one or two more bound waters, which may last only among outer ones. The lowest of those was then taken, by that method and the potential's vibrations, or by DFT's own where those were in doubt. It's used in every method. The model with no outer waters uses the form from which that cluster was begun, which needn't be its own lowest. Except under its clusters, a species is described below as it is with no outer waters.", "outer_waters": "The learned potential searched about 250 arrangements of the outer waters on that form, and B3LYP-D4 relaxed the whole of the likeliest cluster in which the solute keeps its protons and ligands. Its vibrations are from one-sided differences of DFT's forces, less the potential's estimate of their anharmonic error. A solute X has the chemical potential of X(H₂O)₁₂, less that of (H₂O)₁₂ at a twelfth of the liquid's concentration. One minimum so stands for the liquid's many arrangements. Bound waters may come off as it relaxes, which leaves more than 12 outer ones, and those further ones are subtracted at water's own chemical potential. The solute's conformation isn't searched again among the waters, so it may keep an inner hydrogen bond that they would really open. A free ligand, or an ion with only water's ligands, usually has the mean of two or three independent searches. Any CCSD(T) value with outer waters is ωB97M-V's, plus what CCSD(T) changes in the reaction without them, in which each proton is for this counted as H₃O⁺ less H₂O. There is none if a species has another form among the waters.", "free_energies": "All methods share the terms for nuclear motion: a rigid rotor with B3LYP-D4's unscaled harmonic vibrations, from differences of its forces, with Grimme's free-rotor entropy for modes under about 100 cm⁻¹. Small imaginary wavenumbers, which waters' nearly free turns often give, count as real. The terms include the spin's multiplicity and the symmetry number, which for a complex and its clusters is that of its donors on the nearest ideal polyhedron, halved if it's chiral and its ligand isn't. A linear complex has the whole molecule's, if that is larger. Other forms, conformers and orbital degeneracy aren't counted. Solutes are at 1 mol/L, and water is the pure liquid.", "stand_ins": "So it searched again, with a closed-shell element standing in for the centre, for the forms and outer waters of [NbO(OH)₄(H₂O)]⁻, and for the forms and outer waters of [NbO(O₂)(OH)₂(H₂O)₂]⁻. DFT relaxed both results with the real element, and the second was taken if it was clearly lower or a new form.", "energies": "Final energies are single points by PySCF, in the def2-TZVPD basis with density fitting, in SMD's continuum of water at 25 °C, with SMD18's radii for Br and I and at least 2 Å for each metal. Elements past Kr have def2's scalar-relativistic core potentials, and there is no other relativity, no spin–orbit coupling and no counterpoise correction. The second continuum is C-PCM, with 1.2 times the van der Waals radii (1.32 Å for H, and at least 2.4 Å for metals) and no surface tensions. The values in a vacuum are on the same structures. There most ions with two or more negative charges don't bind their last electrons, which only the basis holds in. CCSD(T) is a composite estimate of its basis limit in a vacuum, with ωB97M-V's solvation energy added: Hartree–Fock in quadruple zeta, MP2's correlation extrapolated from triple and quadruple zeta (both by PySCF), and Psi4's DLPNO-CCSD(T) less its local MP2 in triple zeta, with its normal cut-offs, but for a tight one on pairs and looser ones on triples. The bases are jun-cc-pV(n+d)Z for H, B to F and Al to Cl, cc-pwCVnZ for the d block, and aug-cc-pwCVnZ less its highest diffuse shell for the heavier p block, with core potentials from Cu on. The d block's outer cores and the heavier p block's d shells are correlated, and other cores are frozen. On 14 small reactions of ours, the local approximation was 0.014 eV (0.6% of their mean size) from canonical CCSD(T) on average, and at most 0.04 eV (3%), and bound every complex a little too weakly. The local approximation can err more for a metal's oxo ions than for other species. On seven such reactions it was within 0.04 eV of canonical CCSD(T) for four, and off by 1.0, 2.2 and 2.3 powers of ten for the rest, the last being for HMnO₄'s pKa with no outer waters, which it puts at −2.0 against the canonical −4.3 (about 50% off).", "water": "With outer waters, a water molecule's chemical potential is the step from (H₂O)₁₂ to (H₂O)₁₃, by the means of about 16 searches of each. Without them, it's that of one molecule in the continuum, at 55.34 mol/L.", "properties": "Charges, spins and Wiberg's bond orders are of ωB97M-V's orbitals in SMD, in intrinsic atomic orbitals that are built on the free atoms' Hartree–Fock orbitals. The frontier levels are that calculation's too, where the lowest empty one is often a diffuse state, and the dipole is about the centre of mass.", "tests": "Of 464 species that were searched again with twice the starts, 13 came out over 14 kJ/mol lower with outer waters, which is 2.5 powers of ten in a constant, and 13 as much higher. The largest fall was 25 kJ/mol. Of 925 searches of outer waters on ions that had several, 1 ended over 25 kJ/mol above their middle one, or the lower of two. Such a stray is left out, but wouldn't be noticed in a complex with a ligand, which nearly always has only one. In 189 reactions with no outer waters, ωB97M-V/def2-QZVPPD was 2.9 kJ/mol from the main method on average (4.2% of their free energies' mean size). In 189 reactions with no outer waters, ωB97M-V by Psi4 was 0.9 kJ/mol from the main method on average (1.3% of their free energies' mean size).", "runs": "The runs below include those on rival forms, whose warnings needn't apply to the forms that are used."}, "results": [{"model": "with 12 outer waters", "equation": "[NbO(OH)₄(H₂O)]⁻ + H₂O₂ ⇌ [NbO(O₂)(OH)₂(H₂O)₂]⁻ + H₂O", "known_error": "We found too few measured constants of this sort to check it. As a rough guide, this is the check of our binding constants. Against 553 binding constants that were measured, or follow from measured constants, ωB97M-V's values with 12 outer waters were 2.5 powers of ten off on average (50% of their mean size), with a mean error of +1.8.", "scatter": "Independent searches of one solute's outer waters scatter by about 6 kJ/mol, which here is a standard deviation of about 1.4 in the value.", "log₁₀ K of exchange": {"ωB97M-V": 7.3, "PBE0-D3(BJ)": 7.2, "r²SCAN-D4": 8.3}}, {"model": "with no outer waters", "equation": "[NbO(OH)₄(H₂O)]⁻ + H₂O₂ ⇌ [NbO(O₂)(OH)₂(H₂O)₂]⁻ + H₂O", "known_error": "We found too few measured constants of this sort to check it. As a rough guide, this is the check of our binding constants. Against 553 binding constants that were measured, or follow from measured constants, ωB97M-V's values with no outer waters were 9.3 powers of ten off on average (185% of their mean size), with a mean error of +9.3.", "log₁₀ K of exchange": {"ωB97M-V": 5.6, "PBE0-D3(BJ)": 5.6, "r²SCAN-D4": 7.3, "LC-ωPBE-D3(BJ)": 5.1}, "in_another_continuum": {"ωB97M-V in C-PCM": 4.9}}], "free_energy's_parts_kJ_per_mol": {"ωB97M-V energy in a vacuum": -21.6, "ωB97M-V SMD solvation": -25.8, "B3LYP-D4 nuclear motion, with spin and symmetry": 15.2, "total with no outer waters": -32.2, "ωB97M-V change to the model with outer waters": -9.3, "total with 12 outer waters": -41.4}, "species": [{"species": "[NbO(OH)₄(H₂O)]⁻", "spin": "singlet", "coordination_number": 6, "shape": "distorted octahedral", "opposite_each_other": ["H₂O and O", "OH and OH", "OH and OH"], "bonds_to_the_centre": [{"donor": "O", "B3LYP-D4_lengths_Å": [1.757], "ωB97M-V_bond_orders": [1.69]}, {"donor": "OH", "B3LYP-D4_lengths_Å": [1.982, 1.998, 2.034, 2.035], "ωB97M-V_bond_orders": [0.77, 0.72, 0.63, 0.62]}, {"donor": "H₂O", "B3LYP-D4_lengths_Å": [2.583], "ωB97M-V_bond_orders": [0.13]}], "ωB97M-V_charges_e": {"Nb": 1.81, "OH, on average": -0.53, "O": -0.79, "H₂O": 0.08}, "most_positive_proton": {"on": "O", "ωB97M-V_charge_e": 0.42, "B3LYP-D4_bond_length_Å": 0.97}, "ωB97M-V_levels_eV": {"highest filled": -10.096, "lowest empty": 0.737}, "ωB97M-V_dipole_D": 12.19, "ωB97M-V_SMD_solvation_energy_kJ_per_mol": -361.4, "CCSD_T1_diagnostic": 0.0208, "B3LYP-D4_zero_point_energy_kJ_per_mol": 200.4, "symmetry_number": 4, "searched": {"relaxations by the learned potential": 528, "constitutions ranked by DFT": 22, "forms that DFT began to relax": 15}, "other_forms": [{"form": "[NbO(OH)₄]⁻", "spin": "singlet", "shape": "square pyramidal", "donors": {"OH": 4, "O": 1}, "free_energy_above_it_with_no_outer_waters_kJ_per_mol": {"ωB97M-V": -2.8, "PBE0-D3(BJ)": -9.1, "r²SCAN-D4": -3.4, "LC-ωPBE-D3(BJ)": -6.7}}, {"form": "[NbO₂(OH)₂]⁻", "spin": "singlet", "shape": "tetrahedral", "donors": {"OH": 2, "O": 2}, "free_energy_above_it_with_no_outer_waters_kJ_per_mol": {"ωB97M-V": 4.4, "PBE0-D3(BJ)": -7.9, "r²SCAN-D4": 5.9, "LC-ωPBE-D3(BJ)": -1.4}}], "forms_compared_with_outer_waters": {"about": "Each is from its own search, and as DFT left it. Their free energies are by ωB97M-V and the learned potential's vibrations, and are unsure by about 10 kJ/mol. ", "forms": [{"form": "[NbO(OH)₄(H₂O)]⁻", "spin": "singlet", "shape": "octahedral", "donors": {"OH": 4, "O": 1, "H₂O": 1}, "free_energy_kJ_per_mol": 0}, {"form": "[NbO(OH)₄]⁻", "spin": "singlet", "shape": "square pyramidal", "donors": {"OH": 4, "O": 1}, "free_energy_kJ_per_mol": 17}]}, "its_clusters_with_outer_waters": [{"hydrogen_bonds_given_to_the_outer_waters": 5, "hydrogen_bonds_taken_from_them": 8, "ωB97M-V_charge_on_them_e": -0.3, "B3LYP-D4_bonds_to_the_centre_Å": {"O": [1.755], "OH": [1.977, 2.021, 2.044, 2.047], "H₂O": [2.464]}, "ωB97M-V_chemical_potential_less_that_with_no_outer_waters_kJ_per_mol": -13.6}, {"hydrogen_bonds_given_to_the_outer_waters": 6, "hydrogen_bonds_taken_from_them": 8, "ωB97M-V_charge_on_them_e": -0.29, "B3LYP-D4_bonds_to_the_centre_Å": {"O": [1.791], "OH": [1.939, 2.004, 2.015, 2.067], "H₂O": [2.42]}, "ωB97M-V_chemical_potential_less_that_with_no_outer_waters_kJ_per_mol": -12.9}]}, {"species": "H₂O₂", "spin": "singlet", "the_ligands'_movable_protons_are_on": {"O": 2}, "most_positive_proton": {"on": "O", "ωB97M-V_charge_e": 0.427, "B3LYP-D4_bond_length_Å": 0.975}, "ωB97M-V_most_negative_donor's_charge_e": -0.43, "ωB97M-V_levels_eV": {"highest filled": -11.226, "lowest empty": 1.436}, "ωB97M-V_dipole_D": 2.77, "ωB97M-V_SMD_solvation_energy_kJ_per_mol": -37.8, "CCSD_T1_diagnostic": 0.012, "B3LYP-D4_zero_point_energy_kJ_per_mol": 68.7, "symmetry_number": 2, "searched": {"relaxations by the learned potential": 88, "constitutions ranked by DFT": 1, "forms that DFT began to relax": 1}, "its_clusters_with_outer_waters": [{"hydrogen_bonds_given_to_the_outer_waters": 2, "hydrogen_bonds_taken_from_them": 3, "ωB97M-V_charge_on_them_e": 0.06, "ωB97M-V_chemical_potential_less_that_with_no_outer_waters_kJ_per_mol": 17.4}, {"hydrogen_bonds_given_to_the_outer_waters": 2, "hydrogen_bonds_taken_from_them": 3, "ωB97M-V_charge_on_them_e": 0.05, "ωB97M-V_chemical_potential_less_that_with_no_outer_waters_kJ_per_mol": 14.0}, {"hydrogen_bonds_given_to_the_outer_waters": 2, "hydrogen_bonds_taken_from_them": 3, "ωB97M-V_charge_on_them_e": 0.04, "ωB97M-V_chemical_potential_less_that_with_no_outer_waters_kJ_per_mol": 11.1}]}, {"species": "[NbO(O₂)(OH)₂(H₂O)₂]⁻", "spin": "singlet", "coordination_number": 7, "shape": "distorted pentagonal bipyramidal", "opposite_each_other": ["H₂O and O", "H₂O and O of O₂", "H₂O and O of O₂"], "bonds_to_the_centre": [{"donor": "O of O₂", "B3LYP-D4_lengths_Å": [2.003, 2.004], "ωB97M-V_bond_orders": [0.67, 0.67]}, {"donor": "O", "B3LYP-D4_lengths_Å": [1.759], "ωB97M-V_bond_orders": [1.69]}, {"donor": "OH", "B3LYP-D4_lengths_Å": [2.046, 2.046], "ωB97M-V_bond_orders": [0.61, 0.61]}, {"donor": "H₂O", "B3LYP-D4_lengths_Å": [2.321, 2.498], "ωB97M-V_bond_orders": [0.26, 0.15]}], "ωB97M-V_charges_e": {"Nb": 1.73, "O₂": -1.06, "H₂O, on average": 0.12, "OH, on average": -0.56, "O": -0.8}, "most_positive_proton": {"on": "O", "ωB97M-V_charge_e": 0.43, "B3LYP-D4_bond_length_Å": 0.972}, "ωB97M-V_levels_eV": {"highest filled": -8.924, "lowest empty": 0.779}, "ωB97M-V_dipole_D": 13.94, "ωB97M-V_SMD_solvation_energy_kJ_per_mol": -394.3, "CCSD_T1_diagnostic": 0.0214, "B3LYP-D4_zero_point_energy_kJ_per_mol": 215.0, "symmetry_number": 1, "searched": {"relaxations by the learned potential": 792, "constitutions ranked by DFT": 105, "forms that DFT began to relax": 21}, "other_forms": [{"form": "[NbO(O₂)(OH)₂]⁻", "spin": "singlet", "shape": "trigonal bipyramidal", "donors": {"O of O₂": 2, "O": 1, "OH": 2}, "free_energy_above_it_with_no_outer_waters_kJ_per_mol": {"ωB97M-V": -14.9, "PBE0-D3(BJ)": -26.6, "r²SCAN-D4": -12.2, "LC-ωPBE-D3(BJ)": -22.7}}, {"form": "[NbO(O₂)(OH)₂(H₂O)]⁻", "spin": "singlet", "shape": "octahedral", "donors": {"O of O₂": 2, "O": 1, "OH": 2, "H₂O": 1}, "free_energy_above_it_with_no_outer_waters_kJ_per_mol": {"ωB97M-V": -6.6, "PBE0-D3(BJ)": -11.4, "r²SCAN-D4": -3.9, "LC-ωPBE-D3(BJ)": -9.6}}], "B3LYP-D4_harmonic_wavenumbers_cm⁻¹": "94 101 114 117 137 179 180 188 193 200 222 242 254 268 283 286 320 440 442 468 506 520 543 584 686 701 865 911 1540 1562 3738 3760 3818 3820 3821 3839", "B3LYP-D4_atoms_Å": "Nb 0.000 0.000 0.000; O 0.656 -1.843 0.433; O 1.559 -0.811 0.963; O -1.024 1.586 -1.349; O 1.140 1.698 0.067; O -1.133 0.318 1.307; O -1.214 -0.994 -1.314; O 1.467 -0.258 -2.006; H 0.980 -0.531 -2.799; H -1.365 1.198 -2.172; H -1.045 -1.945 -1.369; H -0.410 2.293 -1.610; H 1.925 0.559 -2.257; H 2.025 1.568 0.436", "forms_compared_with_outer_waters": {"about": "Each is from its own search, and as DFT left it. Their free energies are by ωB97M-V and the learned potential's vibrations, and are unsure by about 10 kJ/mol. ", "forms": [{"form": "[NbO(O₂)(OH)₂(H₂O)₂]⁻", "spin": "singlet", "shape": "pentagonal bipyramidal", "donors": {"O of O₂": 2, "H₂O": 2, "OH": 2, "O": 1}, "free_energy_kJ_per_mol": 0}, {"form": "[NbO(O₂)(OH)₂]⁻", "spin": "singlet", "shape": "trigonal bipyramidal", "donors": {"O of O₂": 2, "O": 1, "OH": 2}, "free_energy_kJ_per_mol": 8}]}, "its_clusters_with_outer_waters": [{"hydrogen_bonds_given_to_the_outer_waters": 5, "hydrogen_bonds_taken_from_them": 9, "ωB97M-V_charge_on_them_e": -0.28, "B3LYP-D4_bonds_to_the_centre_Å": {"O of O₂": [1.998, 2.015], "O": [1.768], "OH": [2.051, 2.063], "H₂O": [2.316, 2.399]}, "ωB97M-V_chemical_potential_less_that_with_no_outer_waters_kJ_per_mol": -17.4}], "the_first_cluster's_B3LYP-D4_atoms_Å": "Nb 0.000 0.000 0.000; O 0.774 -1.730 0.634; O 1.510 -0.599 1.192; O -1.122 1.306 -1.549; O 1.059 1.756 -0.004; O -1.211 0.369 1.234; O -1.170 -1.270 -1.129; O 1.447 -0.404 -1.870; H 1.307 -1.308 -2.244; H -1.217 0.832 -2.416; H -0.954 -2.219 -1.075; H -0.685 2.167 -1.763; H 1.430 0.238 -2.624; H 1.979 1.658 0.283; O -1.485 -0.427 -3.608; H -0.675 -0.558 -4.124; H -1.341 -0.937 -2.762; O 1.489 1.492 -3.841; H 1.184 2.268 -3.317; H 0.790 1.345 -4.496; O -3.793 -1.376 -0.844; H -4.114 -0.472 -1.038; H -2.799 -1.292 -0.946; O 3.832 -0.485 -0.313; H 3.259 -0.432 -1.102; H 3.147 -0.550 0.390; O -3.082 -1.617 1.858; H -3.514 -1.604 0.975; H -2.420 -0.893 1.771; O -0.948 -4.144 -1.122; H -1.874 -4.110 -1.458; H -1.023 -4.055 -0.141; O -3.592 -3.869 -2.009; H -3.801 -2.957 -1.698; H -3.657 -3.825 -2.975; O -1.053 -3.541 1.607; H -1.843 -2.962 1.717; H -0.328 -2.894 1.457; O 1.118 -3.017 -2.672; H 0.865 -3.149 -3.598; H 0.395 -3.436 -2.149; O 0.599 3.346 -1.999; H 0.914 2.886 -1.162; H 0.531 4.292 -1.805; O -3.939 1.446 -1.160; H -4.351 2.016 -1.826; H -2.974 1.487 -1.341; O -3.384 2.052 1.562; H -2.586 1.478 1.530; H -3.747 1.960 0.658"}], "run_times": ["a search by a learned potential (OrbMol-v2, with a cheap continuum), with single points by B3LYP-D4 in C-PCM water in PySCF, 4 runs (3 to 17 atoms): 18 to 184 s each on 8 vCPUs (AMD EPYC, Intel Xeon).", "relaxation of the likeliest forms by B3LYP-D4 in C-PCM water, in PySCF, 6 runs (13 to 14 atoms): 116 to 435 s each on 8 vCPUs (AMD EPYC, Intel Xeon).", "a search by a learned potential (OrbMol-v2, with a cheap continuum), with single points and forces by B3LYP-D4 in C-PCM water in PySCF, 3 runs (14 to 17 atoms): 188 to 356 s each on 8 vCPUs (AMD EPYC, Intel Xeon).", "a search by a learned potential (OrbMol-v2, with a cheap continuum and a closed-shell stand-in for the centre), with single points by B3LYP-D4 in C-PCM water in PySCF, 2 runs (13 to 14 atoms): 72 to 161 s each on 8 vCPUs (AMD EPYC, Intel Xeon).", "a search by a learned potential (OrbMol-v2, with a cheap continuum and a closed-shell stand-in for the centre), with single points and forces by B3LYP-D4 in C-PCM water in PySCF, 3 runs (14 to 17 atoms): 119 to 202 s each on 8 vCPUs (AMD EPYC, Intel Xeon).", "relaxation of the likeliest forms by B3LYP-D4 in C-PCM water, in PySCF, 4 runs (3 to 8 atoms): 17 to 193 s each on 4 vCPUs (AMD EPYC).", "vibrations by B3LYP-D4 in C-PCM water, in PySCF, 6 runs (3 to 11 atoms): 5 to 231 s each on 4 vCPUs (AMD EPYC).", "def2-TZVPD single points in PySCF, in four functionals in SMD water, and in ωB97M-V also in C-PCM and a vacuum, 16 runs (3 to 14 atoms): 11 to 529 s each on 4 vCPUs (AMD EPYC, Intel Xeon).", "vibrations by B3LYP-D4 in C-PCM water, in PySCF, 2 runs (13 to 14 atoms): 199 to 216 s each on 16 vCPUs (AMD EPYC).", "a search for forms with more bound waters by a learned potential (OrbMol-v2, with a cheap continuum), with single points by B3LYP-D4 in C-PCM water in PySCF (16 atoms): 55 s on 8 vCPUs (AMD EPYC).", "a search of outer waters by a learned potential (OrbMol-v2, with a cheap continuum), 9 runs (40 to 50 atoms): 431 to 915 s each on 32 vCPUs (AMD EPYC, Intel Xeon).", "relaxation with outer waters by B3LYP-D4 in C-PCM water, in PySCF, 15 runs (40 to 50 atoms): 251 to 1,216 s each on 16 vCPUs (AMD EPYC, Intel Xeon).", "a search of outer waters by a learned potential (OrbMol-v2, with a cheap continuum), with a closed-shell stand-in for the centre, 6 runs (44 to 50 atoms): 646 to 1,631 s each on 32 vCPUs (AMD EPYC, Intel Xeon).", "def2-TZVPD single points in PySCF, in three functionals in SMD water, 6 runs (44 to 50 atoms): 764 to 1,017 s each on 16 vCPUs (AMD EPYC).", "vibrations with outer waters by B3LYP-D4 in C-PCM water, in PySCF, 9 runs (40 to 50 atoms): 796 to 1,740 s each on 32 vCPUs (AMD EPYC, Intel Xeon).", "def2-TZVPD single points in PySCF, in three functionals in SMD water, 3 runs (40 atoms): 822 to 1,223 s each on 8 vCPUs (AMD EPYC)."]}